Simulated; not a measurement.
{"material": "amorphous Si₉₅B₅ oxide", "family": "silicate glasses and oxynitrides", "design": {"base": "Si", "second": "B", "second_percent": 5, "third": null, "third_percent": 0, "fourth": null, "fourth_percent": 0, "nitrogen": 0}, "nominal_atomic_percent": {"B": 1.68, "O": 66.39, "Si": 31.93}, "method": "One cell of this glass, which learned potentials quenched from the melt and DFT then relaxed. One cell's values scatter about the glass's. Springs kept the hot anions from pairing. So fast a quench leaves more disorder than a real glass has, and the composition may really crystallise or unmix. VASP then calculated the cells in r²SCAN+rVV10 at one k-point, without spin. A cell counts as relaxed if no force is over 0.15 eV/Å. A learned potential proposes how the ions follow a strain or a field, and directions in which it slides are pinned. That can leave one cell's modulus a fifth too high. The moduli are Voigt's averages, an upper bound. Neighbours are counted within 1.32 times the cation's usual distance to its three nearest anions, and their means are over the cations. The mean bond length averages each kind of bond's median. The formation energy is from the elements' crystals and molecules, whose runs had their own cutoff and k-meshes, with no correction. The electrons' responses are plain r²SCAN's. The spectrum is of independent electrons on a finer mesh, with the empty bands raised by HSE06's shift. Tauc's line is fitted where α is 30,000 to 200,000 per cm, and no gap is given where it ends well below the cells' lowest transitions. The index is at 633 nm, from ε∞ in a finite field, with that spectrum's dispersion.", "check_against_measurements": {"summary": "Against measurements on dense films and bulk glasses of oxides and oxynitrides, this method's mean error, and its root-mean-square error in a change, were: density 1% low and 5% (45 cases); Young's modulus 18% low and 21% (29 cases); index 1% high and 3% (34 cases); dielectric constant κ 3% low and 37% (76 cases); Tauc gap 13% low and 23% (31 cases, and 1 with no value). Over amorphous materials of all sorts, they were 1% high and 2% for 50 bond lengths, and 1% high and 13% for 53 coordination numbers. No formation energy or thermal conductivity was compared.", "properties": {"density": {"bar": "met", "least_change_taken_as_resolved": "12%"}, "Young's modulus": {"bar": "missed, with an error in a change of 21% (23% among films), against a bar of 11% and 64% for predicting no change", "least_change_taken_as_resolved": "26%"}, "refractive index": {"bar": "missed, with an error in a change of 4.1% among films, against a bar of 3.5% and 19% for predicting no change", "least_change_taken_as_resolved": "7%"}, "dielectric constant κ": {"bar": "missed, with an error in a change of 37% (45% among films), against a bar of 15% and 90% for predicting no change", "least_change_taken_as_resolved": "57%"}, "Tauc gap": {"bar": "missed, with an error in a change of 23%, against a bar of 9% and 39% for predicting no change", "least_change_taken_as_resolved": "26%"}, "mean bond length": {"bar": "missed, with an error in a change of 2.7% among films, against a bar of 2% and 22% for predicting no change", "least_change_taken_as_resolved": "4%"}, "mean coordination number": {"bar": "missed, with an error in a change of 13% (15% among films), against a bar of 10% and 69% for predicting no change", "least_change_taken_as_resolved": "17%"}}}, "atoms_in_the_cell": {"B": 2, "O": 67, "Si": 32}, "density_g_per_cm3": 2.296, "youngs_modulus_gpa": 72.169, "mean_coordination": 3.941, "mean_bond_length_angstrom": 1.61, "formation_energy_ev_per_atom": -2.947, "static_dielectric_constant": 3.848, "refractive_index": 1.477, "tauc_gap_ev": 8.157, "bulk_modulus_gpa": 48.706, "shear_modulus_gpa": 28.798, "electronic_dielectric_constant": 2.161, "hse06_gap_between_levels_at_gamma_ev": 7.31, "failures": [], "structure_from_the_learned_potential": {"cubic_cell_side_angstrom": 11.317, "positions_angstrom": {"B": [[11.021, 10.599, 1.869], [3.146, 1.97, 4.713]], "O": [[10.817, 8.279, 7.521], [0.879, 0.61, 9.703], [10.441, 1.754, 8.12], [4.04, 8.07, 11.281], [8.764, 7.629, 5.951], [10.193, 9.581, 1.497], [7.348, 10.333, 9.759], [11.152, 6.936, 5.19], [3.142, 2.919, 1.687], [3.519, 5.466, 1.739], [3.641, 0.782, 5.114], [0.573, 2.983, 1.815], [6.426, 3.45, 5.438], [1.331, 3.017, 8.662], [10.178, 5.081, 3.441], [6.099, 3.408, 9.468], [8.328, 3.229, 3.652], [4.962, 5.745, 10.177], [8.928, 7.338, 0.734], [1.356, 10.777, 5.418], [7.334, 1.099, 4.861], [10.542, 0.846, 5.523], [2.032, 1.982, 3.896], [3.595, 3.057, 9.962], [5.421, 3.917, 0.572], [5.839, 10.034, 0.513], [3.09, 4.852, 7.962], [5.428, 5.964, 7.29], [6.252, 7.958, 9.797], [6.359, 7.305, 1.068], [7.726, 9.154, 2.207], [8.879, 8.193, 9.306], [9.797, 7.645, 3.155], [4.535, 1.446, 8.217], [5.148, 8.89, 2.748], [8.886, 2.739, 6.212], [3.706, 7.403, 8.834], [7.437, 5.342, 10.918], [1.537, 7.334, 0.257], [10.446, 9.516, 5.229], [7.548, 9.874, 5.234], [11.224, 5.172, 0.407], [3.27, 7.156, 3.598], [9.437, 3.559, 1.341], [11.015, 9.57, 9.891], [5.245, 3.621, 3.013], [6.145, 7.685, 5.336], [0.936, 6.614, 2.771], [7.842, 5.43, 2.215], [5.919, 11.174, 6.805], [2.647, 9.074, 1.938], [10.915, 2.741, 10.615], [0.34, 11.184, 0.807], [5.002, 5.456, 4.671], [3.434, 9.558, 4.51], [11.195, 11.018, 3.165], [1.899, 5.129, 10.183], [3.799, 3.098, 5.116], [3.408, 10.499, 7.057], [4.855, 10.367, 9.216], [3.543, 6.969, 6.259], [5.599, 1.086, 10.581], [2.114, 9.821, 10.792], [2.039, 4.513, 3.532], [8.506, 0.28, 7.063], [11.169, 6.883, 9.681], [7.059, 8.812, 7.537]], "Si": [[4.333, 4.023, 1.733], [0.789, 6.143, 10.774], [4.784, 7.345, 10.051], [4.665, 11.186, 7.81], [7.767, 2.656, 5.036], [2.941, 10.698, 5.514], [5.91, 10.804, 10.404], [5.083, 6.578, 5.79], [2.498, 3.995, 9.203], [1.893, 3.093, 2.721], [10.486, 8.243, 9.113], [10.904, 3.594, 0.675], [2.438, 5.961, 2.9], [10.325, 8.092, 5.987], [9.158, 8.444, 1.922], [7.653, 6.329, 0.877], [10.876, 6.532, 3.631], [7.389, 8.466, 5.999], [6.03, 4.605, 10.566], [8.948, 4.334, 2.68], [0.213, 2.027, 9.284], [3.843, 6.253, 7.707], [3.619, 8.679, 3.191], [7.42, 8.834, 9.097], [6.247, 8.862, 1.588], [4.957, 2.229, 9.573], [11.198, 10.873, 4.794], [9.649, 1.406, 6.763], [7.302, 11.27, 6.002], [0.708, 10.614, 10.625], [5.119, 3.865, 4.596], [2.568, 8.575, 0.391]]}}, "structure_relaxed_by_dft": {"cubic_cell_side_angstrom": 11.294, "positions_angstrom": {"B": [[11.011, 10.589, 1.864], [3.127, 1.958, 4.707]], "O": [[10.811, 8.269, 7.505], [0.898, 0.618, 9.672], [10.417, 1.738, 8.106], [4.042, 8.055, 11.28], [8.756, 7.603, 5.935], [10.209, 9.547, 1.498], [7.339, 10.321, 9.733], [11.151, 6.913, 5.184], [3.135, 2.901, 1.655], [3.529, 5.447, 1.723], [3.629, 0.774, 5.118], [0.561, 2.968, 1.802], [6.39, 3.45, 5.451], [1.323, 3.025, 8.639], [10.164, 5.055, 3.439], [6.093, 3.41, 9.424], [8.291, 3.235, 3.662], [4.955, 5.732, 10.162], [8.925, 7.323, 0.728], [1.346, 10.757, 5.403], [7.298, 1.101, 4.854], [10.501, 0.85, 5.505], [2.025, 1.962, 3.871], [3.591, 3.062, 9.936], [5.433, 3.896, 0.567], [5.838, 10.022, 0.519], [3.07, 4.862, 7.939], [5.409, 5.958, 7.274], [6.243, 7.945, 9.776], [6.352, 7.297, 1.064], [7.727, 9.142, 2.204], [8.868, 8.182, 9.289], [9.778, 7.618, 3.156], [4.526, 1.442, 8.191], [5.144, 8.879, 2.752], [8.847, 2.736, 6.219], [3.695, 7.405, 8.826], [7.435, 5.335, 10.891], [1.537, 7.325, 0.274], [10.425, 9.494, 5.21], [7.531, 9.847, 5.205], [11.192, 5.165, 0.418], [3.271, 7.136, 3.582], [9.4, 3.548, 1.34], [11.002, 9.562, 9.871], [5.22, 3.58, 3.014], [6.142, 7.656, 5.307], [0.939, 6.591, 2.758], [7.821, 5.429, 2.221], [5.888, 11.123, 6.78], [2.638, 9.069, 1.949], [10.881, 2.735, 10.587], [0.35, 11.178, 0.8], [4.968, 5.44, 4.653], [3.436, 9.525, 4.525], [11.166, 11.018, 3.158], [1.898, 5.121, 10.181], [3.766, 3.093, 5.122], [3.377, 10.468, 7.065], [4.845, 10.343, 9.208], [3.532, 6.982, 6.238], [5.588, 1.097, 10.558], [2.127, 9.808, 10.769], [2.047, 4.49, 3.508], [8.474, 0.268, 7.048], [11.152, 6.872, 9.666], [7.046, 8.792, 7.514]], "Si": [[4.335, 3.997, 1.718], [0.787, 6.137, 10.765], [4.777, 7.334, 10.042], [4.645, 11.153, 7.8], [7.729, 2.657, 5.043], [2.929, 10.667, 5.517], [5.904, 10.793, 10.388], [5.068, 6.564, 5.769], [2.491, 4.001, 9.182], [1.888, 3.07, 2.696], [10.474, 8.234, 9.096], [10.866, 3.585, 0.671], [2.443, 5.94, 2.88], [10.317, 8.073, 5.974], [9.158, 8.428, 1.918], [7.645, 6.321, 0.874], [10.862, 6.509, 3.625], [7.381, 8.44, 5.978], [6.032, 4.595, 10.536], [8.92, 4.325, 2.682], [0.215, 2.027, 9.261], [3.824, 6.263, 7.69], [3.615, 8.665, 3.194], [7.41, 8.819, 9.074], [6.242, 8.853, 1.593], [4.95, 2.232, 9.541], [11.168, 10.858, 4.779], [9.615, 1.4, 6.755], [7.272, 11.237, 5.983], [0.724, 10.605, 10.599], [5.087, 3.848, 4.594], [2.568, 8.566, 0.402]]}}, "run_times": ["melt and quench on the learned potential PET-MAD-S 1.6, 6 runs (99 to 101 atoms): 8,815 to 9,599 s each on 4 vCPUs (AMD EPYC).", "r²SCAN+rVV10 relaxation in VASP, 6 runs (99 to 101 atoms): 222 to 418 s each on 16 vCPUs (AMD EPYC, Intel Xeon).", "r²SCAN response to a field in VASP, 4 runs (101 atoms): 760 to 2,223 s each on 16 vCPUs (AMD EPYC, Intel Xeon).", "r²SCAN response to a field in VASP (again, by damped steps, as the Born charges had missed their sum rule), 2 runs (101 atoms): 896 to 1,574 s each on 16 vCPUs (AMD EPYC, Intel Xeon).", "r²SCAN+rVV10 force constants in VASP, 4 runs (101 atoms): 462 to 653 s each on 16 vCPUs (Intel Xeon).", "r²SCAN+rVV10 elastic constants in VASP, 6 runs (99 to 101 atoms): 602 to 1,124 s each on 16 vCPUs (AMD EPYC, Intel Xeon).", "HSE06 levels in VASP, 4 runs (101 atoms): 121 to 210 s each on 16 vCPUs (AMD EPYC, Intel Xeon).", "r²SCAN optical spectrum in VASP, 4 runs (101 atoms): 443 to 631 s each on 16 vCPUs (AMD EPYC, Intel Xeon)."]}